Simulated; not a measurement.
{"formula": "CuMgPtO4", "space_group": "Imma", "property": "a calculation that gave no result", "of": {"calculation": "magnetocrystalline anisotropy", "settings": {"functional": "r2SCAN", "self-consistent": false}}, "method": {"name": "magnetocrystalline anisotropy, for the crystal as relaxed in r²SCAN+U (U = 3 eV on Cu)", "program": "dft"}, "notes": ["The remaining notes are on the crystal's structure and ground state.", "In our tests on ten oxides and oxychlorides of divalent Cu, the gap in r²SCAN with a U missed measured ones by 0.4 eV on average, and was from 1.0 too narrow to 0.4 too wide.", "r²SCAN+U can choose the wrong magnetic order, or give one to a crystal that really has none.", "Where Cu is beyond divalent, the gap and the moments can be false: r²SCAN with a U gave both to LaCuO₃, whose films are paramagnetic metals (Wang et al., arXiv:2504.07369, 2025)."], "structure": {"cell": {"a": 5.786, "b": 6.085, "c": 8.923}, "sites": [["Cu", "4c", 0.25, 0.25, 0.25], ["Mg", "4e", 0, 0.25, 0.6569], ["Pt", "4a", 0, 0, 0], ["O", "8h", 0, 0.0302, 0.226], ["O", "8i", 0.2272, 0.25, 0.9779]], "relaxed_in": "r²SCAN+U (U = 3 eV on Cu)", "starting_structure": "a calculated one from the Alexandria database"}, "ground_state": {"method": "r²SCAN+U", "program": "dft", "energy_above_hull_meV_per_atom": 30, "magnetic_order": "antiferromagnetic"}, "notes_on_the_results": {"notes": ["The anisotropy is not settled, since the spins' response to spin–orbit coupling comes out unstable. An unstable response may be the method's fault, or the calculated collinear order may be no minimum."]}, "run_times": {"this_calculation": ["r²SCAN single point with force-theorem magnetic anisotropy, stopped by an error, 3 runs (28 atoms, 30 k-points, spin-polarised): 65 s to 2.8 min each on 16 vCPUs (AMD EPYC), summing to 5.1 min."]}}